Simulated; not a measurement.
{"material": "amorphous SiO₂/largely crystalline HfO₂ with an oxide layer of 75% In and 25% La", "family": "dipole layers between amorphous silica and largely crystalline hafnia", "design": {"dopant": "La", "codopant": "In", "share": 75}, "added_cations_1e14_per_cm2": {"In": 5.44, "La": 1.81}, "method": "Learned potentials made this structure. NEP89 quenched the two films, and PET-MAD relaxed them, and then, with every mass set to 25 u, melted the middle of the stack at 5000 K, held it at 3200 K for 4.5 ps, cooled it to 1400 K in 9 ps and then to 100 K, and relaxed it. r²SCAN at 500 eV (PAW, Γ point, dipole correction) then relaxed it for up to 12 steps, towards 0.12 eV/Å. Atoms tagged 0 stayed where the potentials put them, and those tagged 2 moved as one body. The undoped stacks' and crystalline oxides' values were calculated beforehand in the DFT code, with the same PAW files. A threshold shift is the vacuum step of a blank, which is the same stack with a layer of HfO₂, less this stack's.", "check_against_measurements": "This method missed its check: for six elements, differences between mean shifts were 0.32 V off, where 0.25 was allowed and predicting no change gives 0.44. That supports a large change's direction, and not its size. The other quantities are unchecked. No measured shift was compared for In.", "limits": "There is no silicon channel, gate metal or fixed charge, and the layer was put at the interface by hand. The potentials have no explicit long-range electrostatics. PET-MAD's energies favour large dipoles more than r²SCAN's do, so it probably exaggerates differences between layers. The slab's free faces can set its gap. The melt's height is fixed by an assumed volume for each oxide, which the added thickness mostly repeats.", "note": "This is one small glass. Its step scatters from glass to glass by 0.6 to 1.2 V, depending on the layer, so only the mean of many is a prediction. A state's shares are as the DFT code divides it among the atoms, and another division would give other shares.", "zero_of_the_shifts": "The blank only adds HfO₂ to HfO₂, which should shift nothing, yet its vacuum step lies 0.26 ± 0.05 V from that of the stack with no layer, for an unknown cause. So the zero of these shifts is unsure by about that much, and those from the blank were mostly more negative than the measured ones. This layer's mean shift is negative from the blank and positive from the stack with no layer, so the calculation doesn't show which way it moves a threshold.", "threshold_shift_of_all_cells_V": {"mean": -0.252, "standard_error": 0.069, "cells": 127, "mean_from_the_stack_with_no_layer": 0.016}, "r2SCAN": {"vacuum_step_hafnia_less_silica_eV": -1.674, "slab_gap_eV": 3.3, "highest_filled_state_shares": {"O": 0.93, "Si": 0.01, "Hf": 0.04, "In": 0.02, "La": 0.0}, "lowest_empty_state_shares": {"O": 0.51, "Si": 0.0, "Hf": 0.22, "In": 0.26, "La": 0.0}, "threshold_shift_V": 0.323, "largest_force_left_eV_per_angstrom": 0.062, "dopants": {"In": {"effective_coordination_number": 5.06, "oxygen_bond_angstrom": 2.141, "share_of_its_oxygens_on_Si": 0.3, "share_of_its_oxygens_on_Hf": 0.78}, "La": {"effective_coordination_number": 5.02, "oxygen_bond_angstrom": 2.442, "share_of_its_oxygens_on_Si": 0.69, "share_of_its_oxygens_on_Hf": 0.38}}, "Si_O_Si_bridges": 42, "oxygens_on_one_Si": 12, "O_O_bonds": 0}, "structure_from_the_learned_potentials": {"cell_angstrom": [10.5, 10.5, 29.0], "elements": "O O O O Si O O Si O Si O Si O O O O O Si Si O O Si Si Si O Si O O O Si O O O Si Si O O O Si O Si O O Si O Si O O Si O O O O O Si O O O O O O Si O Si Si O O O Si O O Si O O Hf O O O O O Hf O Hf Hf O O O Hf Hf O Hf Hf O O Hf Hf O O O O O O O O O Hf O O Hf Hf O O O O O O O Hf O O O Hf Hf Hf O Hf Hf O O O Hf O O O Hf O O O Hf O Hf O Hf O O O O In O In O In O O La O O La O In In O In O", "tags": "11101010110011101010101001111111010100000111000000000001100111001111000111221212221211212222211111112212122121221211212111211122221221122111212211111111111111111111", "positions_angstrom": [[2.424, 3.028, 12.513], [9.381, 4.956, 16.116], [6.582, 10.364, 12.231], [5.884, 2.443, 5.618], [1.912, 3.083, 14.099], [0.564, 1.267, 5.533], [5.497, 0.775, 10.011], [8.22, 1.629, 8.418], [8.898, 5.856, 9.129], [3.951, 5.45, 10.569], [4.979, 0.571, 7.383], [3.121, 4.092, 7.801], [9.184, 5.662, 13.665], [0.756, 9.076, 10.066], [7.599, 7.323, 12.564], [8.508, 2.124, 5.378], [7.955, 8.094, 10.004], [9.2, 8.319, 5.995], [1.48, 7.984, 9.137], [8.0, 7.351, 5.389], [3.926, 9.823, 11.661], [5.835, 0.018, 8.636], [7.617, 6.128, 13.671], [1.862, 1.843, 8.895], [3.276, 1.653, 5.749], [4.5, 7.76, 9.137], [8.542, 2.159, 9.91], [3.249, 4.946, 9.18], [10.283, 4.167, 10.589], [10.155, 5.762, 10.139], [9.915, 1.775, 12.09], [0.951, 6.439, 9.403], [7.012, 6.582, 7.666], [10.266, 5.234, 14.754], [3.934, 6.487, 6.288], [3.034, 8.157, 9.693], [9.583, 1.3, 7.615], [5.411, 6.386, 5.594], [4.66, 1.943, 6.568], [0.157, 7.94, 5.346], [6.974, 6.236, 6.065], [9.322, 9.319, 12.086], [3.029, 2.013, 10.058], [9.941, 2.557, 10.669], [1.915, 0.639, 7.804], [9.534, 1.0, 6.011], [1.792, 3.168, 7.933], [2.84, 7.321, 5.429], [8.152, 7.243, 8.626], [7.395, 0.229, 8.23], [2.162, 9.77, 5.543], [4.149, 7.168, 7.729], [7.429, 4.682, 5.747], [3.195, 5.057, 6.513], [1.643, 8.293, 5.926], [4.642, 1.74, 12.234], [5.074, 6.598, 10.138], [9.048, 9.944, 5.744], [7.467, 2.858, 7.66], [9.844, 6.795, 11.355], [4.499, 4.032, 11.175], [5.217, 0.308, 11.571], [4.41, 3.12, 7.657], [1.981, 0.748, 6.158], [3.596, 2.71, 11.429], [0.594, 1.698, 9.879], [5.543, 8.955, 8.909], [1.683, 1.529, 14.481], [7.337, 3.072, 6.052], [9.196, 7.953, 7.598], [1.437, 8.235, 7.523], [8.669, 7.929, 11.505], [3.024, 3.873, 15.021], [7.528, 7.793, 20.04], [2.194, 0.44, 23.226], [0.441, 6.839, 23.65], [3.846, 3.25, 17.578], [2.197, 9.687, 21.642], [6.874, 5.384, 19.258], [5.694, 9.694, 21.638], [9.193, 0.441, 23.224], [5.694, 7.167, 21.839], [6.544, 0.596, 19.953], [5.694, 0.444, 23.223], [6.306, 7.193, 17.507], [8.938, 7.036, 17.988], [5.694, 1.917, 21.833], [7.461, 1.042, 15.83], [7.445, 8.281, 22.122], [7.444, 4.398, 23.595], [5.693, 5.693, 23.227], [0.445, 3.026, 22.124], [3.945, 4.398, 23.599], [0.468, 2.774, 19.989], [5.614, 7.132, 19.379], [9.248, 2.406, 18.807], [3.817, 3.042, 20.043], [0.346, 6.495, 19.811], [4.064, 6.529, 15.666], [3.97, 9.084, 16.263], [0.444, 4.396, 23.595], [9.194, 7.162, 21.829], [3.867, 7.802, 20.063], [7.447, 6.841, 23.649], [8.199, 2.294, 17.112], [7.445, 3.031, 22.121], [2.194, 7.159, 21.836], [8.277, 0.256, 19.012], [3.943, 8.279, 22.126], [8.872, 6.027, 19.927], [7.444, 9.648, 23.597], [0.442, 9.646, 23.593], [7.386, 2.625, 19.995], [2.194, 1.909, 21.834], [5.318, 8.145, 13.738], [0.382, 1.846, 17.652], [3.942, 6.839, 23.654], [7.595, 5.503, 17.076], [9.195, 1.912, 21.835], [5.389, 1.309, 15.918], [1.68, 4.418, 17.968], [2.165, 2.529, 18.744], [3.943, 3.03, 22.124], [5.588, 7.934, 15.584], [4.293, 5.539, 18.788], [3.322, 5.031, 16.818], [2.193, 5.69, 23.228], [5.693, 4.445, 21.64], [3.943, 1.589, 23.65], [3.945, 9.648, 23.599], [4.577, 0.192, 17.361], [7.443, 1.591, 23.648], [9.191, 9.69, 21.639], [2.195, 6.831, 17.532], [5.409, 3.664, 18.882], [9.195, 4.439, 21.638], [0.444, 1.588, 23.653], [7.299, 6.626, 15.248], [2.228, 8.005, 15.645], [6.036, 4.322, 16.88], [9.194, 5.692, 23.221], [9.14, 4.495, 18.611], [0.445, 8.276, 22.121], [2.196, 4.438, 21.643], [6.911, 9.572, 16.318], [0.529, 3.919, 14.214], [6.568, 4.956, 13.427], [0.259, 5.936, 17.533], [5.565, 1.572, 18.622], [0.49, 0.7, 15.948], [3.089, 6.15, 11.725], [3.771, 7.902, 12.5], [0.863, 6.314, 15.333], [9.185, 0.373, 14.917], [1.118, 10.098, 11.987], [5.744, 9.515, 18.84], [2.131, 8.552, 13.662], [5.412, 3.282, 14.324], [2.878, 0.788, 18.07], [2.43, 6.272, 19.701], [8.362, 0.607, 12.896], [0.987, 9.278, 16.315], [7.836, 8.876, 18.074], [7.258, 1.998, 14.094]]}, "structure_after_r2SCAN": {"cell_angstrom": [10.5, 10.5, 29.0], "elements": "O O O O Si O O Si O Si O Si O O O O O Si Si O O Si Si Si O Si O O O Si O O O Si Si O O O Si O Si O O Si O Si O O Si O O O O O Si O O O O O O Si O Si Si O O O Si O O Si O O Hf O O O O O Hf O Hf Hf O O O Hf Hf O Hf Hf O O Hf Hf O O O O O O O O O Hf O O Hf Hf O O O O O O O Hf O O O Hf Hf Hf O Hf Hf O O O Hf O O O Hf O O O Hf O Hf O Hf O O O O In O In O In O O La O O La O In In O In O", "tags": "11101010110011101010101001111111010100000111000000000001100111001111000111221212221211212222211111112212122121221211212111211122221221122111212211111111111111111111", "positions_angstrom": [[2.191, 2.84, 12.308], [9.096, 4.83, 15.853], [6.42, 10.308, 12.297], [5.884, 2.443, 5.618], [1.641, 2.902, 13.88], [0.564, 1.267, 5.533], [5.519, 0.77, 10.023], [8.22, 1.629, 8.418], [8.882, 5.867, 9.147], [3.865, 5.421, 10.573], [4.979, 0.571, 7.383], [3.121, 4.092, 7.801], [8.924, 5.47, 13.395], [0.749, 9.13, 10.02], [7.546, 7.416, 12.497], [8.508, 2.124, 5.378], [7.919, 8.13, 9.96], [9.2, 8.319, 5.995], [1.455, 8.009, 9.134], [8.0, 7.351, 5.389], [3.764, 9.899, 11.59], [5.835, 0.018, 8.636], [7.407, 6.086, 13.411], [1.862, 1.843, 8.895], [3.276, 1.653, 5.749], [4.488, 7.74, 9.144], [8.533, 2.184, 9.898], [3.226, 4.94, 9.164], [10.27, 4.216, 10.602], [10.143, 5.808, 10.155], [9.838, 1.822, 12.062], [0.929, 6.469, 9.4], [7.012, 6.582, 7.666], [9.997, 5.048, 14.492], [3.934, 6.487, 6.288], [3.017, 8.125, 9.712], [9.583, 1.3, 7.615], [5.411, 6.386, 5.594], [4.66, 1.943, 6.568], [0.157, 7.94, 5.346], [6.974, 6.236, 6.065], [9.236, 9.416, 11.979], [3.079, 1.944, 9.968], [9.921, 2.616, 10.657], [1.915, 0.639, 7.804], [9.534, 1.0, 6.011], [1.792, 3.168, 7.933], [2.84, 7.321, 5.429], [8.152, 7.243, 8.626], [7.395, 0.229, 8.23], [2.162, 9.77, 5.543], [4.149, 7.168, 7.729], [7.429, 4.682, 5.747], [3.195, 5.057, 6.513], [1.643, 8.293, 5.926], [4.544, 1.732, 12.206], [5.004, 6.575, 10.177], [9.048, 9.944, 5.744], [7.467, 2.858, 7.66], [9.82, 6.872, 11.342], [4.372, 3.997, 11.205], [5.112, 0.296, 11.554], [4.41, 3.12, 7.657], [1.981, 0.748, 6.158], [3.498, 2.652, 11.36], [0.6, 1.763, 9.896], [5.507, 8.958, 8.925], [1.411, 1.338, 14.25], [7.337, 3.072, 6.052], [9.196, 7.953, 7.598], [1.437, 8.235, 7.523], [8.633, 7.998, 11.453], [2.74, 3.72, 14.763], [7.133, 7.677, 19.722], [1.777, 0.289, 22.901], [0.025, 6.688, 23.325], [3.476, 3.137, 17.282], [1.781, 9.536, 21.317], [6.5, 5.264, 18.969], [5.278, 9.543, 21.313], [8.776, 0.29, 22.899], [5.278, 7.016, 21.514], [6.102, 0.437, 19.624], [5.277, 0.293, 22.898], [5.965, 7.052, 17.205], [8.571, 6.913, 17.691], [5.277, 1.766, 21.508], [7.127, 0.959, 15.557], [7.028, 8.13, 21.797], [7.028, 4.247, 23.27], [5.277, 5.542, 22.902], [0.029, 2.875, 21.799], [3.529, 4.246, 23.274], [0.082, 2.646, 19.693], [5.222, 7.013, 19.056], [8.847, 2.274, 18.54], [3.414, 2.888, 19.727], [-0.036, 6.382, 19.515], [3.76, 6.385, 15.393], [3.644, 8.95, 15.922], [0.028, 4.245, 23.27], [8.778, 7.011, 21.504], [3.459, 7.658, 19.743], [7.031, 6.69, 23.324], [7.757, 2.215, 16.882], [7.028, 2.88, 21.796], [1.778, 7.008, 21.511], [7.862, 0.131, 18.726], [3.526, 8.128, 21.801], [8.485, 5.899, 19.619], [7.028, 9.497, 23.272], [0.026, 9.495, 23.268], [6.937, 2.493, 19.68], [1.778, 1.758, 21.509], [5.086, 7.947, 13.433], [-0.042, 1.73, 17.384], [3.525, 6.688, 23.329], [7.268, 5.35, 16.802], [8.779, 1.761, 21.51], [5.065, 1.216, 15.577], [1.295, 4.294, 17.674], [1.774, 2.414, 18.407], [3.527, 2.879, 21.799], [5.279, 7.798, 15.283], [3.931, 5.397, 18.496], [2.949, 4.912, 16.518], [1.777, 5.539, 22.902], [5.277, 4.294, 21.315], [3.527, 1.438, 23.325], [3.529, 9.497, 23.274], [4.194, 0.112, 16.969], [7.026, 1.44, 23.323], [8.775, 9.539, 21.314], [1.859, 6.703, 17.256], [5.037, 3.531, 18.586], [8.778, 4.288, 21.313], [0.027, 1.436, 23.328], [7.021, 6.472, 15.0], [1.919, 7.873, 15.361], [5.681, 4.205, 16.579], [8.777, 5.541, 22.896], [8.751, 4.364, 18.329], [0.028, 8.125, 21.796], [1.78, 4.287, 21.318], [6.548, 9.466, 16.015], [0.247, 3.712, 13.995], [6.332, 4.996, 13.001], [-0.093, 5.861, 17.239], [5.116, 1.422, 18.316], [0.232, 0.512, 15.766], [2.903, 6.063, 11.667], [3.494, 7.924, 12.228], [0.624, 6.12, 15.032], [8.895, 0.286, 14.765], [1.016, 10.255, 11.939], [5.328, 9.378, 18.505], [1.882, 8.528, 13.442], [5.227, 3.383, 14.089], [2.43, 0.705, 17.543], [2.044, 6.11, 19.392], [8.221, 0.67, 12.737], [0.606, 9.052, 16.067], [7.466, 8.754, 17.753], [7.071, 2.071, 13.912]]}, "run_times": ["melt and quench of 2 cells with the learned potential PET-MAD, 64 runs (164 atoms): 2,007 to 5,425 s each on 4 vCPUs (AMD EPYC, Intel Xeon).", "r²SCAN relaxation, 127 runs (164 atoms): 134 to 1,088 s each on 16 vCPUs (AMD EPYC, Intel Xeon).", "HSE06 single point, 4 runs (164 atoms): 428 to 749 s each on 16 vCPUs (AMD EPYC)."]}